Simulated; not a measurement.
{"formula": "Cs2RbUS4", "space_group": "P2/m", "property": "effective masses", "method": {"name": "r²SCAN+rVV10 without spin–orbit coupling or phonons, as the bare bands' conductivity masses, averaged over each edge's carriers at 300 K", "program": "The DFT code and BoltzTraP2 26.3.1"}, "notes": ["A carrier's mass is the harmonic mean over directions.", "The distance to the next band is the least at one k-point, among the states within 0.1 eV of the edge.", "The moments are held in their order, which a real crystal may have lost at 300 K. Another order, even of nearly the same energy, can halve or double a heavy mass.", "Values are capped at 50 mₑ. A heavier mass is only rough, and the interpolation's noise can make it far too light.", "In reality an actinide's 5f bands are much changed by spin–orbit coupling and by correlation, which are left out, so the figures for any edge that is made of them are only a rough guide.", "The remaining notes are on the crystal's structure and ground state.", "A partly filled 5f shell has several states in r²SCAN, and a calculation can end in one that is up to 0.1 eV per atom above the lowest, with another gap and another ranking of the magnetic orders.", "The ground state's moments on uranium are the spins alone, without the orbital moments that spin–orbit coupling brings. The real moments on uranium, and their order, may be quite different, or they may vanish.", "r²SCAN puts the filled 5f levels of uranium too high and the empty ones too low, so the real gap may be much wider than r²SCAN's.", "With spin–orbit coupling a gap in r²SCAN+rVV10 is usually too narrow, so it needn't be nearer the real one than the gap without.", "r²SCAN+rVV10 can choose the wrong magnetic order, or give one to a crystal that really has none."], "caution": "Some of these results are doubtful; see the notes after them.", "structure": {"cell": {"a": 7.917, "b": 4.225, "c": 8.293, "beta": 108.12}, "sites": [["Cs", "1a", 0, 0, 0], ["Cs", "1e", 0.5, 0.5, 0], ["Rb", "1f", 0, 0.5, 0.5], ["U", "1g", 0.5, 0, 0.5], ["S", "2m", 0.3016, 0, 0.6855], ["S", "2n", 0.311, 0.5, 0.3171]], "relaxed_in": "r²SCAN+rVV10", "starting_structure": "a calculated one from the Alexandria database"}, "values": {"electron_mass_mₑ": 22, "electron_masses_by_direction_mₑ": {"along b": 7.8, "at 12° from the normal to the ab plane": "over 50", "at 12° from a": "over 50"}, "electron_density_of_states_mass_mₑ": 18, "effective_density_of_conduction_states_at_300_K_per_cm3": 2e+21, "distance_to_the_next_conduction_band_of_its_spin_eV": 0.0, "hole_mass_mₑ": "over 50", "hole_masses_by_direction_mₑ": {"along b": "over 50", "along c": "over 50", "normal to the bc plane": "over 50"}, "hole_density_of_states_mass_mₑ": 26, "effective_density_of_valence_states_at_300_K_per_cm3": 3.3e+21, "distance_to_the_next_valence_band_of_its_spin_eV": 0.14}, "ground_state": {"method": "r²SCAN+rVV10", "program": "dft", "energy_above_hull_meV_per_atom": 33, "magnetic_order": "antiferromagnetic"}, "notes_on_the_results": {"notes": ["Electrons: 7.81 mₑ along b, 170 at 12° from the normal to the ab plane and 670 at 12° from a, with a harmonic mean of 22.1. Their density-of-states mass, with all bands and valleys, is 18.4 mₑ. At the edge's own wavevector, the next band of its spin lies 0.28 eV higher. Among the states within 0.1 eV of the edge, that vertical distance falls to zero.", "Holes: 410 mₑ along b, 1500 along c and over 31000 normal to the bc plane, with a harmonic mean of 950. Their density-of-states mass, with all bands and valleys, is 25.7 mₑ. At the edge's own wavevector, the next band of its spin lies 0.46 eV lower. Among the states within 0.1 eV of the edge, that vertical distance falls to about 0.14 eV.", "The gap of these bands, 1.14 eV, is well under HSE06's, 2.22, so their edges may be other states than the real ones, or have other shapes.", "The magnetic cell is twice as large as the crystal's primitive cell. That folds the bands, so the next band can be the same one, brought from another wavevector."], "on_the_method": {"known_error": "We have no test on magnets or on bands as narrow as its electrons' and holes', whose masses depend strongly on the functional, and whose real carriers often hop as small polarons."}}, "run_times": {"this_property": ["r²SCAN+rVV10 single point with band energies, 5 runs (16 atoms, 80 k-points, spin-polarised): from 22 s (bands at 2 k-points) to 3.1 min (bands at 320 k-points) on 16 vCPUs (Intel Xeon), summing to 8.1 min.", "BoltzTraP2, band interpolation and Boltzmann transport (16 atoms, 10 bands, 243 irreducible k-points): 4 s on 4 vCPUs (Intel Xeon).", "Together these used 2.2 vCPU-hours."]}}